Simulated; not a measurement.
{"title": "Cu dissolved in NiSi", "series": ["Cu in silicides, between the sites", "Cu in silicides, on a metal's site", "Cu in silicides, on a non-metal's site", "Guests in NiSi, between the sites", "Guests in NiSi, on the Ni site", "Guests in NiSi, on the Si site"], "method": "Plane-wave PAW DFT in our DFT code, in a neutral periodic cell of the ideal crystal, of fixed size, at 0 K, with no zero-point energy or spin–orbit coupling. The learned potential PET-MAD-S 1.6 proposed starting structures, and gives none of the values. r²SCAN relaxed them with quicker settings: a 2×2×2 k-mesh, a smearing of 0.2 eV, coarser grids, larger cores for a host's late metals, and plane waves that fade out around 390 eV. r²SCAN's energies are single points at those structures, on a 6×6×6 mesh (interpolated from a coarser one) with that cutoff at 510 eV and a search for lower electronic and magnetic states, and are extrapolated from a smearing of 0.1 eV to none. PBEsol, RPBE and optB86b-vdW gave single points on the coarse mesh, with spin only where r²SCAN has moments and with those structures stretched to each one's own lattice, and take r²SCAN's correction for the mesh.", "definitions": "A solution energy is that of putting one guest atom in the crystal, and is positive where that costs energy. The guest comes from face-centred cubic Cu. A removed host atom goes to a reservoir at either of two limits. Each is where the host meets that pure element (face-centred cubic Ni; diamond-cubic Si) or, if that comes first, where the other element's vacancies cost nothing. Each method has its own limits, which are named as in r²SCAN. These are outer bounds, which ignore antisites, the host's other compounds and any that the guest would form. A relaxation volume is by how much the defect would swell the crystal at a fixed shape (which the bulk modulus also assumes), from the cell's pressure. The strain energy is roughly what that swelling would take off the solution energy, and hasn't been taken off. A route's highest saddle includes the making of any vacancy, and so is its activation energy in equilibrium, along its easiest direction. Routes and sites that aren't listed aren't compared, and may be lower.", "known_errors": "These solution energies haven't been checked against measurements. Interstitials' barriers in compounds haven't been checked against measurements. In compounds, activation energies were on average 51% off the measured ones, and 9 of 10 were too high. That misses our mark for the values. In tests, a final mesh 1.6 times as dense moved 9 solution energies by 0.03 eV on average (0.9% of their size, and 0.06 eV at most). Cells of twice the size moved 15 solution energies by 0.05 eV on average (1.4% of their size, and 0.19 eV at most). VASP in our DFT code's place moved 9 solution energies by 0.01 eV on average (0.3% of their size, and 0.03 eV at most).", "host": {"name": "NiSi", "structure": "MnP type", "space_group": "Pnma (62)", "r²SCAN lattice constants, Å": [5.113, 3.343, 5.57], "r²SCAN bulk modulus, GPa": 182, "supercell": "96 sites, at least 11.14 Å from their images", "formation energy, eV per atom": {"r²SCAN": -0.47, "PBEsol": -0.59, "RPBE": -0.46, "optB86b-vdW": -0.49}, "r²SCAN mean Bader charges, e": {"Ni": -0.53, "Si": 0.53}, "r²SCAN chemical potentials, in eV from the pure elements'": {"Ni-rich": {"Ni": 0.0, "Si": -0.95}, "Si-rich": {"Ni": -0.95, "Si": 0.0}}}, "sites": {"on the Ni site": {"solution energy, eV": {"against pure Ni": {"r²SCAN": 1.36, "PBEsol": 1.35, "RPBE": 1.31, "optB86b-vdW": 1.34}, "Ni-rich": {"r²SCAN": 1.36, "PBEsol": 1.35, "RPBE": 1.31, "optB86b-vdW": 1.34}, "Si-rich": {"r²SCAN": 0.42, "PBEsol": 0.17, "RPBE": 0.38, "optB86b-vdW": 0.36}}, "agreement": "r²SCAN, PBEsol, RPBE and optB86b-vdW put its value against pure Ni from 1.31 to 1.36 eV, a spread of 4% of r²SCAN's value.", "in r²SCAN": {"guest's nearest atoms' distances, Å": {"Si": [2.32, 2.37, 2.38, 2.43, 2.43, 2.44], "Ni": [2.62, 2.65, 2.66, 2.66]}, "guest's Bader charge, e": -0.25, "guest's Bader volume, Å³": 11.8, "guest's moment, μB": 0.0, "relaxation volume, Å³": 2.6, "those distances in the perfect crystal, Å": {"Si": [2.26, 2.31, 2.31, 2.36, 2.39, 2.39], "Ni": [2.65, 2.65, 2.69, 2.69]}, "guest's distance from the site, Å": 0.03, "largest move of a host atom, Å": 0.07, "strain energy of the fixed cell, eV": 0.0, "atoms around the guest (x y z from it, Å)": "Si 1.74 0.00 1.53; Si 0.99 1.70 -1.34; Si 0.99 -1.70 -1.34; Si -1.63 -1.71 0.58; Si -1.63 1.71 0.58; Si -0.89 0.00 -2.28; Ni -2.53 0.00 -0.70; Ni 2.56 0.00 -0.70; Ni 0.09 1.66 2.08; Ni 0.09 -1.67 2.08; Ni 0.01 -3.32 -0.04; Ni 0.01 3.33 -0.04; Si -0.87 0.00 3.35"}}, "on the Si site": {"solution energy, eV": {"against pure Si": {"r²SCAN": 1.01, "PBEsol": 1.28, "RPBE": 0.92, "optB86b-vdW": 1.0}, "Ni-rich": {"r²SCAN": 0.07, "PBEsol": 0.1, "RPBE": 0.0, "optB86b-vdW": 0.02}, "Si-rich": {"r²SCAN": 1.01, "PBEsol": 1.28, "RPBE": 0.92, "optB86b-vdW": 1.0}}, "agreement": "r²SCAN, PBEsol, RPBE and optB86b-vdW put its value against pure Si from 0.92 to 1.28 eV, a spread of 36% of r²SCAN's value.", "in r²SCAN": {"guest's nearest atoms' distances, Å": {"Ni": [2.4, 2.42, 2.42, 2.48, 2.48, 2.48], "Si": [2.52, 2.53, 3.03, 3.07]}, "guest's Bader charge, e": 0.05, "guest's Bader volume, Å³": 11.7, "guest's moment, μB": 0.0, "relaxation volume, Å³": -0.6, "those distances in the perfect crystal, Å": {"Ni": [2.26, 2.31, 2.31, 2.36, 2.39, 2.39], "Si": [2.65, 2.65]}, "guest's distance from the site, Å": 0.07, "largest move of a host atom, Å": 0.16, "strain energy of the fixed cell, eV": 0.0, "atoms around the guest (x y z from it, Å)": "Ni -1.77 0.00 1.62; Ni 0.99 -1.79 -1.29; Ni 0.98 1.79 -1.29; Ni -1.67 -1.75 -0.54; Ni -1.67 1.75 -0.54; Ni 0.86 0.00 2.33; Si 1.71 -1.61 0.93; Si 1.71 1.61 0.93; Si 2.47 0.00 -1.76; Si -2.54 0.00 -1.72; Si -0.76 -1.68 -2.69; Si -0.76 1.69 -2.69; Si -0.04 -3.32 0.06; Si -0.04 3.32 0.06; Si -0.75 -1.65 2.82; Si -0.75 1.65 2.83; Ni 0.83 0.01 -3.31"}}, "added, as an interstitial": {"solution energy, eV": {"r²SCAN": 1.74, "PBEsol": 1.73, "RPBE": 1.65, "optB86b-vdW": 1.7}, "agreement": "r²SCAN, PBEsol, RPBE and optB86b-vdW put it from 1.65 to 1.74 eV, a spread of 5% of r²SCAN's value.", "in r²SCAN": {"form": "The guest is on a site of Ni, 0.05 Å from its centre. An atom of Ni (2.5 Å from the guest) lies off the sites, 2.13 Å from an atom of Si.", "guest's nearest atoms' distances, Å": {"Si": [2.33, 2.42, 2.42, 2.52, 2.53, 2.67], "Ni": [2.46, 2.64, 2.65, 2.65, 2.74]}, "guest's Bader charge, e": -0.07, "guest's Bader volume, Å³": 11.6, "guest's moment, μB": 0.0, "relaxation volume, Å³": 15.6, "atoms around the guest (x y z from it, Å)": "Si -1.74 0.00 1.54; Si 1.62 -1.71 0.55; Si 1.62 1.71 0.55; Ni -1.02 0.00 -2.24; Si -1.05 1.91 -1.28; Si -1.05 -1.91 -1.29; Ni 2.54 0.00 -0.71; Ni -0.10 1.68 2.05; Ni -0.10 -1.68 2.05; Si 1.11 0.00 -2.43; Ni -2.67 0.00 -0.60; Ni 0.00 -3.38 -0.01; Ni 0.00 3.38 -0.01; Si 0.87 0.00 3.30", "strain energy of the fixed cell, eV": 0.12}}}, "compared": {"Ni-rich": {"lowest of these sites": {"r²SCAN": "Si site", "PBEsol": "Si site", "RPBE": "Si site", "optB86b-vdW": "Si site"}, "each route's highest saddle over the guest on its lowest site, eV": {"as an interstitial": {"r²SCAN": 3.19, "PBEsol": 3.17, "RPBE": 3.04, "optB86b-vdW": 3.18}, "by Ni vacancies": {"r²SCAN": 5.66, "PBEsol": 5.73, "RPBE": 5.34, "optB86b-vdW": 5.48}, "by Si vacancies": {"r²SCAN": 1.96, "PBEsol": 2.23, "RPBE": 1.79, "optB86b-vdW": 2.06}}, "lowest of these routes": {"r²SCAN": "by Si vacancies", "PBEsol": "by Si vacancies", "RPBE": "by Si vacancies", "optB86b-vdW": "by Si vacancies"}}, "Si-rich": {"lowest of these sites": {"r²SCAN": "Ni site", "PBEsol": "Ni site", "RPBE": "Ni site", "optB86b-vdW": "Ni site"}, "each route's highest saddle over the guest on its lowest site, eV": {"as an interstitial": {"r²SCAN": 2.84, "PBEsol": 3.09, "RPBE": 2.66, "optB86b-vdW": 2.83}, "by Ni vacancies": {"r²SCAN": 3.42, "PBEsol": 3.29, "RPBE": 3.11, "optB86b-vdW": 3.17}, "by Si vacancies": {"r²SCAN": 3.5, "PBEsol": 4.52, "RPBE": 3.26, "optB86b-vdW": 3.67}}, "lowest of these routes": {"r²SCAN": "as an interstitial", "PBEsol": "as an interstitial", "RPBE": "as an interstitial", "optB86b-vdW": "as an interstitial"}}}, "run_times": ["r²SCAN relaxation of the perfect supercell, in our DFT code (96 atoms): 26 s on 16 vCPUs (AMD EPYC).", "r²SCAN single points at the full cutoff, on the fine mesh with a search for lower electronic states, and on the coarse mesh, in our DFT code, 9 runs (96 to 97 atoms): 740 to 1,028 s each on 16 vCPUs (AMD EPYC).", "single points in PBEsol, RPBE, optB86b-vdW, in our DFT code, 4 runs (96 to 97 atoms): 66 to 469 s each on 8 vCPUs (AMD EPYC).", "relaxations of a reference crystal or molecule in each functional, in our DFT code, 8 runs (1 to 8 atoms): 6 to 66 s each on 8 vCPUs (AMD EPYC).", "a search for single sites' forms with the learned potential PET-MAD-S 1.6, which only proposes structures, 2 runs (96 atoms): 56 to 63 s each on 4 vCPUs (AMD EPYC, Intel Xeon).", "r²SCAN relaxations of one site, in our DFT code, 2 runs (96 atoms): 29 s each on 8 vCPUs (AMD EPYC).", "a search for forms and paths with the learned potential PET-MAD-S 1.6, which only proposes structures (97 atoms): 1,045 s on 8 vCPUs (AMD EPYC).", "a stretch of the search for the lowest path, which is many r²SCAN relaxations and elastic bands, in our DFT code (97 atoms): 1,012 s on 16 vCPUs (AMD EPYC)."]}